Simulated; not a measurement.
{"formula": "CoTeO4", "space_group": "P2_1/c", "property": "lattice thermal conductivity", "of": {"temperature_K": 600}, "method": {"name": "the phonons' Boltzmann equation with three-phonon, four-phonon and isotope scattering but none by spins, and wave-like tunnelling between branches, on forces from r²SCAN+U", "program": "The DFT code, phono3py 4.13 and FourPhonon 1.3, with our own scripts for the force constants", "known_error": "In our test of r²SCAN near 300 K on 44 crystals that are bonded in three dimensions, it lay typically 13% above single crystals' measured values and 50% above polycrystals', and one in ten was off by a factor of 2. None of those was a metal or a magnet, or held hydrogen."}, "notes": ["The crystal is taken as perfectly ordered, and any mixing of its elements on one kind of site, as in a solid solution, would usually lower the conductivity, and greatly if their masses differ widely.", "The conductivity is a mean over directions, for the perfect lattice as it is at 0 K, whether or not that survives to this temperature.", "The force constants were fitted to the forces in 58 randomly displaced supercells, with Born charges found by perturbation theory with PBEsol+U, on the crystal as relaxed in that, with a U of 3.32 eV on Co.", "The forces are those of the antiferromagnetic state that was calculated, at 0 K. Heat that the spins carry is left out, and so is their scattering of phonons. That scattering would lower the lattice's part, above all where the spins are disordered. In our test at 300 K, MnF₂, MnO and MnTe, and NiO and Fe₂O₃ with a U, came out at 0.7 to 1.4 times their measured conductivities, but Cr₂O₃ at 3.4 times.", "The strongest bonds set the cubic forces' share, which says little of a loosely held atom.", "The carriers' medians are weighted by the heat that each mode carries, and that of the free path needn't be the product of the other two. These medians follow whichever modes still carry the heat, so more scattering can raise them.", "Branches are counted from the lowest at each wavevector.", "The phonons' mesh has 729 wavevectors, and a listed mode's share of the heat is that of all its equivalent wavevectors together. The modes nearest Γ also stand for the longer waves that the mesh misses, so their shares, and those of the lowest frequencies, depend on the mesh.", "Tunnelling between branches is in the conductivity, and is left out of the shares of the heat and of the medians.", "An element's sites are numbered in the order in which the structure lists them.", "The heat capacity and the diffusivity too are the vibrations' alone.", "Wavevectors q are in the reciprocal axes of the conventional cell.", "The values leave out spin–orbit coupling.", "The remaining notes are on the crystal's structure and ground state.", "In our tests on oxides, the gap in r²SCAN with a U missed measured ones by 0.5 eV on average, and was about as often too wide as too narrow.", "r²SCAN+U can choose the wrong magnetic order, or give one to a crystal that really has none."], "structure": {"cell": {"a": 5.584, "b": 4.679, "c": 5.568, "beta": 112.35}, "sites": [["Co", "2a", 0, 0, 0], ["Te", "2d", 0.5, 0, 0.5], ["O", "4e", 0.1768, 0.1795, 0.3658], ["O", "4e", 0.3547, 0.7219, 0.6756]], "relaxed_in": "r²SCAN+U (U = 2.3 eV on Co)", "starting_structure": "a calculated one from the Materials Project"}, "values": {"conductivity_W_per_m_K": 7.6, "conductivity_by_axis_W_per_m_K": {"a": 6.2, "b": 6.9, "c": 9.3}, "principal_conductivities_W_per_m_K": [6.2, 6.9, 9.9], "isotopically_pure_conductivity_W_per_m_K": 7.7, "conductivity_in_100_nm_grains_W_per_m_K": 5.8, "conductivity_by_axis_within_one_100_nm_grain_W_per_m_K": {"a": 4.6, "b": 5.5, "c": 7.0}, "frequency_below_which_heat_is_carried_in_100_nm_grains_cm-1": {"50%": 104, "90%": 241}, "percent_of_heat_by_the_lowest_three_branches_in_100_nm_grains": 70, "lattice_thermal_diffusivity_mm2_per_s": 2.3, "isochoric_heat_capacity_MJ_per_m3_K": 3.39, "heat_carriers": {"median_free_path_nm": 20, "median_speed_km_per_s": 3.6, "median_lifetime_ps": 5.4, "percent_of_heat_capacity_that_carries_half_the_heat": 1.4}, "frequency_below_which_heat_is_carried_cm-1": {"50%": 90, "90%": 207}, "percent_of_heat_by_frequency_cm-1": {"0 to 50": 18, "50 to 100": 40, "100 to 150": 22, "150 to 200": 9, "200 to 250": 4, "250 to 300": 2, "over 300": 5}, "percent_of_heat_by_branch": {"1": 33, "2": 23, "3": 21, "4": 3, "5": 2, "6": 3, "7 to 36": 16}, "modes_that_carry_the_most_heat": [{"branch": 3, "at": "q = (0, 0, 1/9)", "equivalent_wavevectors": 2, "frequency_cm-1": 53, "speed_km_per_s": 7.3, "lifetime_ps": 29, "percent_of_heat": 3.0}, {"branch": 3, "at": "q = (1/9, 0, 0)", "equivalent_wavevectors": 2, "frequency_cm-1": 51, "speed_km_per_s": 7.2, "lifetime_ps": 23, "percent_of_heat": 2.2}, {"branch": 1, "at": "q = (1/9, 1/9, 0)", "equivalent_wavevectors": 4, "frequency_cm-1": 37, "speed_km_per_s": 3.9, "lifetime_ps": 31, "percent_of_heat": 1.8}, {"branch": 3, "at": "q = (0, 1/9, 1/9)", "equivalent_wavevectors": 4, "frequency_cm-1": 78, "speed_km_per_s": 7.0, "lifetime_ps": 8.6, "percent_of_heat": 1.6}, {"branch": 1, "at": "q = (1/9, 1/9, −1/9)", "equivalent_wavevectors": 4, "frequency_cm-1": 29, "speed_km_per_s": 2.5, "lifetime_ps": 61, "percent_of_heat": 1.5}, {"branch": 1, "at": "q = (1/9, 0, −1/9)", "equivalent_wavevectors": 2, "frequency_cm-1": 30, "speed_km_per_s": 4.1, "lifetime_ps": 40, "percent_of_heat": 1.3}, {"branch": 3, "at": "q = (1/9, 0, −1/9)", "equivalent_wavevectors": 2, "frequency_cm-1": 48, "speed_km_per_s": 6.2, "lifetime_ps": 17, "percent_of_heat": 1.3}, {"branch": 2, "at": "q = (0, 0, 1/9)", "equivalent_wavevectors": 2, "frequency_cm-1": 33, "speed_km_per_s": 4.8, "lifetime_ps": 29, "percent_of_heat": 1.3}], "heat_capacity_weighted_anharmonic_linewidth_percent_of_frequency": 2.4, "cubic_forces_at_classical_thermal_displacements_percent_of_harmonic": 19, "four_phonon_percent_of_heat_carrying_phonons_scattering": 8, "tunnelling_percent_of_conductivity": 5}, "ground_state": {"method": "r²SCAN+U", "program": "dft", "energy_above_hull_meV_per_atom": 0, "magnetic_order": "antiferromagnetic"}, "notes_on_the_results": {"notes": ["The direction of the lowest principal value lies 1° from a.", "The conductivity would be 9% higher without four-phonon scattering, and 1% higher in the relaxation-time approximation.", "Our own correction for the longest sound waves, which phono3py's mesh samples poorly, gives 10% of the conductivity.", "The grains' walls are taken to scatter every phonon. The conductivity in grains includes 0.42 W/(m K) of tunnelling, which was calculated again with the walls' scattering added to the modes' widths. The values by axis within one grain include tunnelling.", "Tunnelling isn't calculated again for the mean values without four-phonon scattering and with one isotope of each element, but is held at 0.42 W/(m K).", "By the fitted force constants, the lowest optical mode at Γ is 114 cm⁻¹, with 100% of its kinetic energy on O (76% on O2 and 24% on O1); and the lowest mode of the waves that double the cell, at q = (1/2, 0, 0), is 81 cm⁻¹, moving the atoms mostly along c, with 80% of its kinetic energy on Te and 20% on O (14% on O2). A mode can be low because its atoms are heavy, so these shares needn't show which atom is held most loosely.", "A separate calculation of its harmonic spectrum, by frozen waves, found no imaginary mode at its own wavevectors."]}, "run_times": {"this_property": ["Drawing of randomly displaced supercells: 2 s on 4 vCPUs (AMD EPYC).", "r²SCAN+U single point, 62 runs (spin-polarised): from 45 s (72 atoms, 12 k-points) to 3.1 min (120 atoms, 12 k-points) on 16 vCPUs (AMD EPYC), summing to 95 min.", "PBEsol+U single point, 4 runs (24 atoms, spin-polarised): from 10 s (24 k-points, light settings) to 18 s (32 k-points) on 4 vCPUs (AMD EPYC), summing to 55 s.", "PBEsol+U single point, 2 runs (24 atoms, spin-polarised): 16 s (144 k-points) and 17 s (192 k-points) on 16 vCPUs (AMD EPYC).", "PBEsol+U search for the lowest filling of the orbitals, 2 runs (24 atoms, 12 k-points, spin-polarised, light settings): 9 to 40 s each on 4 vCPUs (AMD EPYC).", "PBEsol+U relaxation (24 atoms, 72 k-points, spin-polarised, 6 steps): 22 s on 16 vCPUs (AMD EPYC).", "PBEsol+U single point with band energies, 3 runs (24 atoms, 144 k-points, spin-polarised): from 16 s (bands at 20 k-points) to 40 s (bands at 153 k-points) on 16 vCPUs (AMD EPYC), summing to 72 s.", "PBEsol+U DFPT permittivity and Born charges with their ground state (24 atoms, 144 k-points, further k-points of its own for the field's response, spin-polarised): 5.2 min on 16 vCPUs (AMD EPYC).", "phono3py and FourPhonon, phonon Boltzmann transport with three-phonon scattering and randomly sampled four-phonon processes, after a fit of force constants to given forces (12 atoms, 729 three-phonon q-points): 7.8 min on 16 vCPUs (AMD EPYC).", "Together these used 29 vCPU-hours."]}}